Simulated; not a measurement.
{"formula": "Ru2MnSi", "space_group": "Fm-3m", "property": "relaxed structure and ground state", "method": {"name": "B3LYP", "program": "dft", "in_general": "The crystal is relaxed with density functional theory in a plane-wave PAW code, using B3LYP, a hybrid functional that was fitted to molecules, with a fifth of exact exchange, with spin. DFT starts from a learned potential's guess (PET-MAD or PET-OMat) where that lies near the starting structure, and from the starting structure too where the guess goes far. A few collinear magnetic orders are tried wherever a moment survives, and the relaxation keeps the starting symmetry unless such an order lowers it. All this is at 0 K, for perfectly ordered crystals, without zero-point energy, spin–orbit coupling, a Hubbard U or long-range dispersion forces. Here r²SCAN relaxes each crystal first and searches its magnetic orders. B3LYP then relaxes it again on a coarser k-mesh, and its energy is corrected to the usual mesh by the change that r²SCAN shows between the two. In HSE06, where we tested it, that leaves an error of about 2 meV per atom in an insulator, and up to 20 in a metal. Where both functionals give a crystal no moments and a gap of over 0.15 eV, and r²SCAN shows that the coarser mesh displaces its structure, that is corrected in the same way.", "caveats": ["In a magnetic alloy or element, B3LYP has several states of the d orbitals, and one of lower symmetry may lie below this one. In our tests in HSE06 one did in four of eight such metals, by 0.04 to 0.21 eV per atom. Opposed spins can themselves lower the symmetry and reach such a state, so the difference between the two orders may be off by as much."]}, "notes": ["In a magnetic alloy or element, B3LYP has several states of the d orbitals, and one of lower symmetry may lie below this one. In our tests in HSE06 one did in four of eight such metals, by 0.04 to 0.21 eV per atom. Opposed spins can themselves lower the symmetry and reach such a state, so the difference between the two orders may be off by as much.", "B3LYP began from r²SCAN's result, and ran on a coarser k-mesh. Its energy is corrected to the usual mesh by the change that r²SCAN shows between the two, which in a metal leaves it uncertain by 5 to 20 meV per atom."], "values": {"volume_Å3_per_atom": 13.21, "density_g_per_cm3": 8.96, "formation_energy_eV_per_atom": -0.509, "band_gap_eV": 0.0, "magnetic_order": "antiferromagnetic", "net_spin_moment_μB_per_formula_unit": 0.0, "largest_atomic_spin_moment_μB": 3.61}, "structure": {"cell": {"a": 5.957}, "sites": [["Ru", "8c", 0.25, 0.25, 0.25], ["Mn", "4a", 0, 0, 0], ["Si", "4b", 0.5, 0.5, 0.5]], "relaxed_in": "B3LYP", "starting_structure": "a calculated one from the Materials Cloud three-dimensional crystals database, as copied in the data set Massive Atomic Diversity", "before_relaxation": {"space_group": "Fm-3m", "cell": {"a": 5.844}, "sites": [["Ru", "8c", 0.25, 0.25, 0.25], ["Mn", "4a", 0, 0, 0], ["Si", "4b", 0.5, 0.5, 0.5]]}}, "notes_on_the_results": {"notes": ["Relaxed Ru₂MnSi: space group Fm-3m, 4 atoms in the primitive cell, 13.21 Å³ per atom, 8.96 g/cm³", "Neighbours: Ru has 4 Mn at 2.58 Å, 4 Si at 2.58 Å and 6 Ru at 2.98 Å. Mn has 8 Ru at 2.58 Å and 6 Si at 2.98 Å. Si has 8 Ru at 2.58 Å and 6 Mn at 2.98 Å.", "Formation energy: −0.509 eV per atom, from hcp Ru (space group P6_3/mmc), antiferromagnetic δ-Mn (space group Im-3m, not its usual form) and Si (space group Fd-3m).", "Magnetism: antiferromagnetic, with no net moment. Spins are opposed in half of the Mn–Mn pairs at 4.21 Å and in all at 5.96 Å. The spins form alternating (111) layers, 3.4 Å apart. The moments within atomic spheres, whose radii are about 0.4 of each atom's shortest bond and so grow with it, are Ru ±0.05, Mn ±3.61 μB. r²SCAN searched the magnetic orders from four collinear starts, and its best with opposed spins was then relaxed in B3LYP, as were parallel spins. In B3LYP it lies 158 meV per Mn below them, give or take 80 on these k-meshes. In r²SCAN itself, the best order with opposed spins lies 79 meV per Mn below parallel spins.", "r²SCAN had relaxed the crystal to 12.72 Å³ per atom.", "Band gap (B3LYP): none, so it is a metal."]}, "run_times": {"this_calculation": ["r²SCAN single point, 12 runs (spin-polarised): from 3 s (4 atoms, 6×6×6 k-mesh) to 12 s (16 atoms, 216 k-points, light settings) on 4 vCPUs (AMD EPYC), summing to 80 s.", "r²SCAN relaxation, 2 runs (4 atoms, spin-polarised): 9 s (9×9×9 k-mesh, 4 steps) and 9 s (16×16×16 k-mesh, 3 steps) on 4 vCPUs.", "r²SCAN relaxation (8 atoms, 392 k-points, spin-polarised, 4 steps): 6 s on 16 vCPUs (AMD EPYC).", "B3LYP single point, 4 runs (spin-polarised): from 57 s (4 atoms, 8×8×8 k-mesh) to 4.4 min (8 atoms, 256 k-points) on 16 vCPUs, summing to 10 min.", "B3LYP relaxation, 2 runs (spin-polarised): 4.7 min (4 atoms, 8×8×8 k-mesh, 4 steps) and 6.0 min (8 atoms, 256 k-points, 5 steps) on 16 vCPUs (AMD EPYC).", "Together these used 5.7 vCPU-hours."]}}